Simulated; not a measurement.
{"formula": "SrMnRuGe2", "space_group": "I-4m2", "property": "optical response and colour of a metal", "method": {"name": "r²SCAN", "program": "dft", "known_error": "In our tests on 21 metals, its reflectance near 633 nm missed the measured one by 4 percentage points in the median, but by 19 to 28 in copper, TiN and AuAl₂, and in an earlier test by 38 in VN."}, "notes": ["The spectrum is that of independent particles, without local fields or spin–orbit coupling. The free electrons' damping isn't calculated, but taken as 0.1 eV. The transitions between bands are smeared by 0.1 eV, and their lifetimes, which would smooth peaks and dips, are left out.", "A reflectance is a flat surface's at normal incidence, and the colour is that of its mirror reflection in daylight. They and ε are means over polarisations. The film is free-standing and has that mean ε, and the sunlight is AM1.5G. The sphere is far smaller than the wavelength, and a value for a range is a mean over photon energy.", "These are the figures of the magnetic order that is given, and can change much with that order. The plasma energy and colour can be far off if the moments are false.", "The lowest plasmon is taken as the first energy at which ε₁ rises through zero with an ε₂ under 2, or under 5 if that zero is sharp. The strongest peak of energy loss can lie far higher. Over 8 eV ε₁ often grazes zero, so the plasmon can be many eV wide, and another zero could have counted. Its energy hasn't been tested against measurement.", "The remaining notes are on the crystal's structure and ground state.", "r²SCAN can give a metal moments that are too large, or that the real one lacks, and can choose the wrong order."], "structure": {"cell": {"a": 4.131, "c": 11.3}, "sites": [["Sr", "2a", 0, 0, 0], ["Mn", "2c", 0, 0.5, 0.25], ["Ru", "2d", 0, 0.5, 0.75], ["Ge", "4e", 0, 0, 0.3713]], "relaxed_in": "r²SCAN", "starting_structure": "a calculated one from the Alexandria database"}, "values": {"unscreened_plasma_energy_of_free_electrons_eV": 3.52, "least_unscreened_plasma_energy_over_polarisations_eV": 3.1, "polarisation_of_plasmon_and_onset": "across c", "lowest_plasmon_eV": 15.48, "interband_onset_eV": null, "reflectance_percent": {"450 nm": 45, "550 nm": 46, "633 nm": 46, "650 nm": 45}, "permittivity_at_633_nm": {"ε1": 5.3, "ε2": 15}, "interband_ε2": {"0.5 eV": 25, "0.75 eV": 15, "1 eV": 16, "1.25 eV": 16, "1.5 eV": 19, "2 eV": 15, "3 eV": 13, "5 eV": 6.6}, "colour_CIELAB": {"L*": 73, "a*": -1, "b*": 1, "C*": 1}, "sunlight_absorbed_by_an_opaque_piece_percent": 52, "daylight_through_a_10_nm_film_percent": 29, "width_of_hyperbolic_range_eV": 0.0, "absorption_of_a_small_sphere_in_water_um2_per_um3": {"400 to 700 nm": 15, "700 to 1350 nm": 6.1}, "mean_interband_ε2_from_800_to_2500_nm": 17}, "ground_state": {"method": "r²SCAN", "program": "dft", "energy_above_hull_meV_per_atom": 33, "magnetic_order": "ferromagnetic"}, "notes_on_the_results": {"notes": ["The free electrons' plasma energy is 3.52 eV (3.7 across c and 3.1 along c). The plasmon is given for light polarised across c, where the crystal conducts best. That polarisation's ε₁ first rises through zero at 0.84 eV, but with an ε₂ of 17 that is too damped to count as a plasmon. The lowest zero that is sharp, or has little loss, is the plasmon at 15.48 eV.", "Up to 8 eV, the mean ε₂ of the transitions between bands has local peaks of 26 at 0.5 eV and 20 at 1.5 eV. For light polarised across c, the ε₂ of the transitions between bands is already over 1 at 0.3 eV, the lowest energy that is looked at, so no onset is given. A clear window, in which it stays under 1 just above the plasmon, is looked for only where the plasmon lies under 5 eV.", "At 633 nm, depending on the polarisation, it reflects 48% across c and 40% along c, a contrast of 8 points.", "The absorption of a small sphere of it in water has no strong, clear peak between 0.5 and 5 eV, but rises to 64 μm² per μm³ by 5 eV. The sphere's plasmon needs ε₁ near −3.5 and a small ε₂.", "From 4.95 eV to 8 eV, the highest that is looked at, ε₁ is negative for one polarisation and positive for another, and that is the widest of several such stretches. But to count as hyperbolic it has to be larger in size than ε₂ in both, and no such range is 0.05 eV wide. Within that stretch it comes nearest at 5.68 eV, where ε is 1.1 + 5.0i across c and −1.7 + 6.8i along c."]}, "run_times": {"this_property": ["r²SCAN single point with independent-particle optics (5 atoms, 1,152 k-points, 288-point k-mesh for the optics, 81 bands, k·p interpolation between the k-points, spin-polarised): 98 s on 4 vCPUs (AMD EPYC)."]}}